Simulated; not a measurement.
{"formula": "Rb3La2BiSe6", "space_group": "C2/m", "property": "refractive index and optical absorption", "method": {"name": "r²SCAN with spin–orbit coupling, by independent particles, with the shift that would give HSE06's gap without the coupling, and without excitons, local fields or phonons", "program": "dft", "known_error": "In our tests it missed 15 measured gaps of compounds of Tl, Pb or Bi by 0.4 eV on average, mostly too low, and eight refractive indices were 4% too high."}, "notes": ["Each transition is smeared by 0.1 eV, which limits how well an onset is placed.", "r²SCAN misplaces the f levels of La, so the transitions from or to them are unreliable.", "The remaining notes are on the crystal's structure and ground state.", "Without spin–orbit coupling, the gap in r²SCAN+rVV10 of a compound of Pb, Bi or Po can be far wider than the real one, as it is in PbTe and Bi₂Te₃.", "With spin–orbit coupling a gap in r²SCAN+rVV10 is usually too narrow, so it needn't be nearer the real one than the gap without."], "structure": {"cell": {"a": 7.604, "b": 13.17, "c": 8.296, "beta": 107.8}, "sites": [["Rb", "2a", 0, 0, 0], ["Rb", "4g", 0, 0.3336, 0], ["La", "4h", 0, 0.1667, 0.5], ["Bi", "2d", 0, 0.5, 0.5], ["Se", "4i", 0.2394, 0, 0.7052], ["Se", "8j", 0.2329, 0.3355, 0.7052]], "relaxed_in": "r²SCAN+rVV10", "starting_structure": "a calculated one from the Alexandria database"}, "values": {"refractive_index_at_long_wavelengths": 2.46, "electronic_permittivity": 6.05, "refractive_index_at_589_nm": 2.75, "refractive_index_at_589_nm_by_polarisation": {"perpendicular to the ab plane": 2.55, "along b": 2.84, "along a": 2.84}, "birefringence_at_long_wavelengths": 0.182, "birefringence_at_589_nm": 0.288, "abbe_number": 4.4, "onset_of_direct_absorption_at_1_per_μm_eV": 2.79, "onset_above_band_gap_eV": 0.05, "onset_of_direct_absorption_at_10_per_μm_eV": 2.79, "direct_absorption_at_589_nm_per_μm": 0, "efficiency_of_an_ideal_solar_cell_0.5_μm_thick_by_direct_absorption_percent": 7.2}, "ground_state": {"method": "r²SCAN+rVV10", "program": "dft", "energy_above_hull_meV_per_atom": 2, "magnetic_order": "none"}, "notes_on_the_results": {"notes": ["Every transition is moved up by 0.39 eV, which without the coupling would make the least direct gap 3.50 eV, as in HSE06. The coupling narrows r²SCAN's least direct gap by 0.71 eV, to 2.40 eV, which the shift makes 2.79 eV. It narrows r²SCAN's band gap by 0.55 eV, and the same change turns the 3.28 eV in HSE06 into 2.74 eV.", "Up to 10 eV, the mean ε₂, smoothed by 0.1 eV, has peaks of 6.0 at 3.4 eV, 8.8 at 4.7 eV and 6.0 at 6.7 eV.", "Sunlight (AM1.5G) offers 3.7 mA/cm² above the band gap of 2.74 eV, of which a film 500 nm thick on a mirror, with no reflection at its front, absorbs 3.2 by direct transitions. With only the radiative loss of a perfect absorber with that gap, a film's efficiency would be 7.2%.", "Without the coupling, by the same functional and shift, absorption would reach 1 per μm at 3.50 eV, which is 0.22 eV above its band gap of 3.28 eV; the index at 589 nm would be 2.62; the Abbe number would be 8.9; a film's efficiency would be 1.2%."]}, "run_times": {"this_property": ["r²SCAN single point, 2 runs (12 atoms): 17 s (100 k-points) and 20 s (3×3×3 k-mesh) on 4 vCPUs.", "r²SCAN single point with band energies, 2 runs (12 atoms, 3×3×3 k-mesh): 8 s (bands at 93 k-points) and 18 s (bands at 74 k-points) on 16 vCPUs (AMD EPYC).", "HSE06 single point with band energies (12 atoms, 3×3×3 k-mesh, bands at 9 k-points): 47 s on 16 vCPUs (Intel Xeon).", "r²SCAN+SOC single point with band energies (12 atoms, 3×3×3 k-mesh, with a search for the band edges over many further k-points): 15 s on 16 vCPUs (AMD EPYC).", "r²SCAN+SOC single point with independent-particle optics (12 atoms, 84 k-points, 672-point k-mesh for the optics, 346 bands): 7.4 min on 16 vCPUs (AMD EPYC).", "r²SCAN single point with independent-particle optics (12 atoms, 84 k-points, 672-point k-mesh for the optics, 173 bands): 43 s on 16 vCPUs (AMD EPYC).", "r²SCAN single point with independent-particle optics (12 atoms, 45 k-points, 173 bands, k·p interpolation between the k-points): 71 s on 4 vCPUs (AMD EPYC).", "Together these used 2.7 vCPU-hours."]}}